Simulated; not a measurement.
{"series": "Core levels of the products of the adsorption of compounds of Mo on bare NiAl(110)", "what_changes": "the ligands", "about": "These values are gathered from the members' own records, and the series may have further members that aren't given here. A pair of members is compared in the methods that have both. The methods disagree on it if two put it in opposite orders, each by more than any stated margin, and it's otherwise too close to tell if one is within that margin. Signs are counted likewise. A percentage is null where the mean size is within the margin. Agreement between methods doesn't show that they're right.", "quantities": [{"quantity": "Mo 3d5/2 binding energy from the Fermi level, in eV", "methods_and_checks": ["Plane-wave PAW DFT in VASP 6.6.1, as the difference of total energies with and without a core hole, corrected on a surface for the hole's periodic images. Each functional takes the same structure, which r²SCAN+rVV10 in our DFT code relaxed, mostly from a learned potential's proposal. Each element's binding energies are tied to one measured line, so the functionals' agreement on their size shows little, and it's their changes between members that test them. The runs have a frozen core, and on our test molecules r²SCAN's 2p shifts of Al, Si, P and S were on average 6 to 7% larger than all-electron PySCF's, by up to 0.6 eV, and some metals' were off by as large a share or more. A small shift whose initial- and final-state parts nearly cancel can be off by a larger one. A member with unlike atoms of an element gives the sort that its note names. Unless the quantity names an element, that atom can be of another element from one member to the next, as the one that binds comes first. Outside metals each face has its own zero, its vacuum level, so a change of binding energy between faces includes that of their potentials, and spectra wouldn't show it as it stands. Members can differ in their site and coverage, and their own records have the known errors."], "members": [{"member": "MoOCl4", "note": "3d5/2 of Mo in Cl3MoO, bonded to O and 3 Cl, and to Ni and Al of the surface; its sort is unchecked against measurements", "r²SCAN": 228.97, "RPBE": 228.82, "PBEsol": 228.81}, {"member": "Mo(CO)6", "note": "", "r²SCAN": 228.25, "RPBE": 228.25, "PBEsol": 228.2}], "agreement": {"margin": 0.1, "all methods": {"on_each_member's_sign": {"agree": 2, "disagree": 0}, "on_each_pair's_order": {"agree": 1, "disagree": 0}}, "RPBE against r²SCAN": {"on_each_member's_sign": {"agree": 2, "disagree": 0}, "on_each_pair's_order": {"agree": 1, "disagree": 0}, "mean_difference": -0.075, "mean_absolute_difference_as_percent_of_the_mean_size": 0.0, "mean_absolute_difference_in_changes_between_members_as_percent_of_their_mean_size": 20.8}, "PBEsol against r²SCAN": {"on_each_member's_sign": {"agree": 2, "disagree": 0}, "on_each_pair's_order": {"agree": 1, "disagree": 0}, "mean_difference": -0.105, "mean_absolute_difference_as_percent_of_the_mean_size": 0.0, "mean_absolute_difference_in_changes_between_members_as_percent_of_their_mean_size": 15.3}}}, {"quantity": "shift of the named atom's line from the free molecule's, in eV", "methods_and_checks": ["Plane-wave PAW DFT in VASP 6.6.1, as the difference of total energies with and without a core hole, corrected on a surface for the hole's periodic images. Each functional takes the same structure, which r²SCAN+rVV10 in our DFT code relaxed, mostly from a learned potential's proposal. Each element's binding energies are tied to one measured line, so the functionals' agreement on their size shows little, and it's their changes between members that test them. The runs have a frozen core, and on our test molecules r²SCAN's 2p shifts of Al, Si, P and S were on average 6 to 7% larger than all-electron PySCF's, by up to 0.6 eV, and some metals' were off by as large a share or more. A small shift whose initial- and final-state parts nearly cancel can be off by a larger one. A member with unlike atoms of an element gives the sort that its note names. Unless the quantity names an element, that atom can be of another element from one member to the next, as the one that binds comes first. Outside metals each face has its own zero, its vacuum level, so a change of binding energy between faces includes that of their potentials, and spectra wouldn't show it as it stands. Members can differ in their site and coverage, and their own records have the known errors."], "members": [{"member": "MoOCl4", "note": "3d5/2 of Mo in Cl3MoO, bonded to O and 3 Cl, and to Ni and Al of the surface; counted from free MoOCl4's Mo bonded to O and 4 Cl; its sort is unchecked against measurements", "r²SCAN": -6.28, "RPBE": -6.12, "PBEsol": -5.91}, {"member": "Mo(CO)6", "note": "", "r²SCAN": -1.77, "RPBE": -1.85, "PBEsol": -1.78}], "agreement": {"margin": 0.1, "all methods": {"on_each_member's_sign": {"agree": 2, "disagree": 0}, "on_each_pair's_order": {"agree": 1, "disagree": 0}}, "RPBE against r²SCAN": {"on_each_member's_sign": {"agree": 2, "disagree": 0}, "on_each_pair's_order": {"agree": 1, "disagree": 0}, "mean_difference": 0.04, "mean_absolute_difference_as_percent_of_the_mean_size": 3.0, "mean_absolute_difference_in_changes_between_members_as_percent_of_their_mean_size": 5.3}, "PBEsol against r²SCAN": {"on_each_member's_sign": {"agree": 2, "disagree": 0}, "on_each_pair's_order": {"agree": 1, "disagree": 0}, "mean_difference": 0.18, "mean_absolute_difference_as_percent_of_the_mean_size": 4.7, "mean_absolute_difference_in_changes_between_members_as_percent_of_their_mean_size": 8.4}}}, {"quantity": "O 1s binding energy from the Fermi level, in eV", "methods_and_checks": ["Plane-wave PAW DFT in VASP 6.6.1, as the difference of total energies with and without a core hole, corrected on a surface for the hole's periodic images. Each functional takes the same structure, which r²SCAN+rVV10 in our DFT code relaxed, mostly from a learned potential's proposal. Each element's binding energies are tied to one measured line, so the functionals' agreement on their size shows little, and it's their changes between members that test them. The runs have a frozen core, and on our test molecules r²SCAN's 2p shifts of Al, Si, P and S were on average 6 to 7% larger than all-electron PySCF's, by up to 0.6 eV, and some metals' were off by as large a share or more. A small shift whose initial- and final-state parts nearly cancel can be off by a larger one. A member with unlike atoms of an element gives the sort that its note names. Unless the quantity names an element, that atom can be of another element from one member to the next, as the one that binds comes first. Outside metals each face has its own zero, its vacuum level, so a change of binding energy between faces includes that of their potentials, and spectra wouldn't show it as it stands. Members can differ in their site and coverage, and their own records have the known errors."], "members": [{"member": "MoOCl4", "note": "1s of O in Cl3MoO, bonded to Mo, and to Al of the surface; its sort is unchecked against measurements", "r²SCAN": 530.16, "RPBE": 530.14, "PBEsol": 530.32}, {"member": "Mo(CO)6", "note": "1s of O in CO, bonded to C; its sort is unchecked against measurements", "r²SCAN": 532.34, "RPBE": 532.29, "PBEsol": 532.39}], "agreement": {"margin": 0.1, "all methods": {"on_each_member's_sign": {"agree": 2, "disagree": 0}, "on_each_pair's_order": {"agree": 1, "disagree": 0}}, "RPBE against r²SCAN": {"on_each_member's_sign": {"agree": 2, "disagree": 0}, "on_each_pair's_order": {"agree": 1, "disagree": 0}, "mean_difference": -0.035, "mean_absolute_difference_as_percent_of_the_mean_size": 0.0, "mean_absolute_difference_in_changes_between_members_as_percent_of_their_mean_size": 1.4}, "PBEsol against r²SCAN": {"on_each_member's_sign": {"agree": 2, "disagree": 0}, "on_each_pair's_order": {"agree": 1, "disagree": 0}, "mean_difference": 0.105, "mean_absolute_difference_as_percent_of_the_mean_size": 0.0, "mean_absolute_difference_in_changes_between_members_as_percent_of_their_mean_size": 5.0}}}, {"quantity": "shift from the substrate's own line, of a surface atom that the species has changed, in eV", "methods_and_checks": ["Plane-wave PAW DFT in VASP 6.6.1, as the difference of total energies with and without a core hole, corrected on a surface for the hole's periodic images. Each functional takes the same structure, which r²SCAN+rVV10 in our DFT code relaxed, mostly from a learned potential's proposal. Each element's binding energies are tied to one measured line, so the functionals' agreement on their size shows little, and it's their changes between members that test them. The runs have a frozen core, and on our test molecules r²SCAN's 2p shifts of Al, Si, P and S were on average 6 to 7% larger than all-electron PySCF's, by up to 0.6 eV, and some metals' were off by as large a share or more. A small shift whose initial- and final-state parts nearly cancel can be off by a larger one. A member with unlike atoms of an element gives the sort that its note names. Unless the quantity names an element, that atom can be of another element from one member to the next, as the one that binds comes first. Outside metals each face has its own zero, its vacuum level, so a change of binding energy between faces includes that of their potentials, and spectra wouldn't show it as it stands. Members can differ in their site and coverage, and their own records have the known errors."], "members": [{"member": "MoOCl4", "note": "2p3/2 of surface Al bonded to 6 Ni and 2 Al, and to O of the species; its sort is unchecked against measurements", "r²SCAN": 0.52, "RPBE": 0.49, "PBEsol": 0.49}, {"member": "Mo(CO)6", "note": "2p3/2 of surface Ni bonded to 6 Al and 4 Ni, and to C of the species; its sort is unchecked against measurements", "r²SCAN": 0.88, "RPBE": 0.83, "PBEsol": 0.81}], "agreement": {"margin": 0.1, "all methods": {"on_each_member's_sign": {"agree": 2, "disagree": 0}, "on_each_pair's_order": {"agree": 1, "disagree": 0}}, "RPBE against r²SCAN": {"on_each_member's_sign": {"agree": 2, "disagree": 0}, "on_each_pair's_order": {"agree": 1, "disagree": 0}, "mean_difference": -0.04, "mean_absolute_difference_as_percent_of_the_mean_size": 5.7, "mean_absolute_difference_in_changes_between_members_as_percent_of_their_mean_size": 5.6}, "PBEsol against r²SCAN": {"on_each_member's_sign": {"agree": 2, "disagree": 0}, "on_each_pair's_order": {"agree": 1, "disagree": 0}, "mean_difference": -0.05, "mean_absolute_difference_as_percent_of_the_mean_size": 7.1, "mean_absolute_difference_in_changes_between_members_as_percent_of_their_mean_size": 11.1}}}]}